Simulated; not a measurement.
{"formula": "Na2S", "space_group": "Pnma", "property": "Seebeck coefficient against doping and temperature", "of": {"carriers": "holes"}, "method": {"name": "Boltzmann equation at a constant relaxation time, on HSE06's bands with spin–orbit coupling, as our own script fitted them to its levels and r²SCAN's", "program": "The DFT code and BoltzTraP2 26.3.1", "known_error": "In our only tests with gaps over 1 eV in r²SCAN, on three oxides and TiCoSb, whose gaps reach 2.2 eV, it fell short of all 14 measured coefficients, typically by a third. Our checks add no k-points between the lines that a note describes, so a value can occasionally be off by several times what they show, above all where many bands cross near an edge, as in a supercell."}, "notes": ["Each mass is that of one parabolic band with as many holes and the same conductivity or Seebeck coefficient.", "The values without an axis are for grains of all orientations side by side.", "While one sign of carrier conducts, the coefficient depends on how the relaxation time changes with energy, and not on its length. The second set of values has scattering in proportion to the density of states, which in doped crystals missed measurements by more, nearly always falling short, and sometimes had the wrong sign.", "Doping only moves the Fermi level in the static crystal's bands, which is crude at 10²¹ per cm³. Phonon drag and polarons are left out, and whether the crystal can be so doped or so heated isn't calculated.", "The remaining notes are on the crystal's structure and ground state.", "A real form can lie above another if it is made at high pressure or temperature. DFT can also misrank two forms, as r²SCAN puts rutile above anatase, and hcp Co above bcc.", "The gap in r²SCAN is typically 20 to 30% too narrow, by our tests."], "caution": "Some of these results are doubtful; see the notes after them.", "structure": {"cell": {"a": 7.097, "b": 4.29, "c": 8.327}, "sites": [["Na", "4c", 0.0233, 0.25, 0.1688], ["Na", "4c", 0.1454, 0.25, 0.5723], ["S", "4c", 0.2536, 0.25, 0.8868]], "relaxed_in": "r²SCAN", "starting_structure": "a calculated one from the Materials Project"}, "values": {"net_doping_per_cm3": [1e+18, 1e+19, 1e+20, 1e+21], "seebeck_coefficient_microvolt_per_K": {"300 K": [619, 422, 242, 128], "600 K": [771, 573, 378, 203], "900 K": [838, 639, 442, 252]}, "seebeck_coefficient_with_scattering_by_density_of_states_microvolt_per_K": {"300 K": [524, 328, 143, 42], "600 K": [652, 454, 261, 103], "900 K": [734, 536, 340, 162]}, "seebeck_coefficient_by_axis_microvolt_per_K": {"a": {"300 K": [584, 387, 201, 83], "600 K": [718, 520, 326, 162], "900 K": [799, 601, 405, 222]}, "b": {"300 K": [774, 576, 383, 176], "600 K": [835, 636, 437, 233], "900 K": [865, 666, 468, 268]}, "c": {"300 K": [619, 422, 237, 117], "600 K": [771, 573, 379, null], "900 K": [847, 649, null, null]}}, "conductivity_over_relaxation_time_1e18_per_ohm_m_s": {"300 K": [0.017, 0.17, 1.6, 13], "600 K": [0.013, 0.13, 1.3, 12], "900 K": [0.011, 0.1, 1.0, 9.9]}, "conductivity_over_relaxation_time_by_axis_1e18_per_ohm_m_s": {"a": {"300 K": [0.035, 0.34, 3.0, 16], "600 K": [0.018, 0.17, 1.7, 13], "900 K": [0.012, 0.12, 1.1, 9.9]}, "b": {"300 K": [0.0079, 0.08, 0.91, 17], "600 K": [0.014, 0.14, 1.5, 16], "900 K": [0.014, 0.14, 1.4, 15]}, "c": {"300 K": [0.0091, 0.09, 0.85, 6.3], "600 K": [0.0066, 0.065, 0.64, null], "900 K": [0.0055, 0.055, null, null]}}, "fermi_level_below_the_valence_band_top_eV": {"300 K": [-0.12, -0.06, 0.01, 0.1], "600 K": [-0.31, -0.19, -0.07, 0.06], "900 K": [-0.54, -0.36, -0.18, 0.01]}, "conductivity_mass_in_electron_masses": {"300 K": [1.6, 1.6, 1.8, 2.2], "600 K": [2.2, 2.2, 2.2, 2.4], "900 K": [2.7, 2.7, 2.7, 2.8]}, "seebeck_mass_in_electron_masses": {"300 K": [2.6, 2.7, 2.9, 4.9], "600 K": [4.3, 4.3, 4.4, 4.9], "900 K": [4.8, 4.8, 4.8, 5.0]}, "highest_power_factor_over_relaxation_time_1e10_W_per_m_K2_s": {"300 K": 21, "600 K": 48, "900 K": 63}, "doping_at_that_power_factor_per_cm3": {"300 K": 1e+21, "600 K": 1e+21, "900 K": 1e+21}, "seebeck_coefficient_at_that_power_factor_microvolt_per_K": {"300 K": 128, "600 K": 203, "900 K": 252}, "gap_of_these_bands_eV": 3.23}, "ground_state": {"method": "r²SCAN", "program": "dft", "energy_above_hull_meV_per_atom": 35, "magnetic_order": "none"}, "notes_on_the_results": {"notes": ["The bands are r²SCAN's, corrected by a fit to HSE06's own levels at 47 k-points. Near the edges the fit misses a point that is left out of it by about 1 meV, on average.", "The bands have a gap of 3.23 eV, against a gap of 2.89 eV in r²SCAN with spin–orbit coupling.", "Within 0.3 eV of their top, the valence bands have maxima at Γ (one valley), at the zone-boundary point k = (0, 0, 0.5) (one valley, 0.09 eV lower), at the zone-boundary point k = (0.5, 0, 0) (one valley, 0.15 eV lower), at Γ (one valley, 0.18 eV lower) and further off at other points. Here k is in the reciprocal axes of the conventional cell. Valleys with a barrier of under 15 meV between them count as one. Where two bands cross, the interpolation can make the crossing look like a valley.", "The sums count the calculated bands' states within 1.2 eV of the band edges, with BoltzTraP2's limit on the Fermi function's argument (fd._FD_XMAX) set to 60. For the second set, our script finds the mean squared velocity at each energy in bins of 0.005 meV, on up to eight randomly shifted k-meshes.", "BoltzTraP2 interpolated the bands from 391 k-points that symmetry leaves distinct, and misses further points near the edges by about 1 meV. The crystal's lattice planes lie up to 8.3 Å apart, so each k-point near a band edge was put on a line of 12 across the zone, at right angles to those planes. As a check, the sums were repeated with lines of half as many, and with a Fourier series that is smoother from one line to the next, each time with other random shifts. That changes the given tables of Seebeck coefficients and conductivities by 5% or less, with a coefficient's size taken as at least 86 μV/K and at most 500. Any that it changes by over 5%, or doesn't give, is null, as is an axis's coefficient wherever its conductivity is. So is any mass or power factor that rests on one, or itself changes by over 10%, or whose best doping isn't settled.", "The highest power factor is sought among the dopings of 10¹⁷ to 10²¹ per cm³ that give the coefficient the carriers' own sign, and leave the Fermi level within 0.5 eV of the gap. At 300, 600 and 900 K it is still rising at one of those limits.", "The remaining notes are on the crystal's structure and ground state.", "The crystal lies 35 meV per atom above another structure of this formula, a measured one (COD 4344366) in space group Fm-3m."]}, "run_times": {"this_property": ["r²SCAN+SOC single point with band energies, 4 runs (12 atoms, 54 k-points): from 10 s (bands at 9 k-points) to 25 s (bands at 82 k-points) on 16 vCPUs (Intel Xeon), summing to 72 s.", "Gaussian-process model of a hybrid's correction to the bands, 3 runs: 1 to 2 s each on 4 vCPUs (AMD EPYC), summing to 4 s.", "HSE06+SOC single point with band energies, 2 runs (12 atoms, 16 k-points, light settings): 54 s (bands at 21 k-points) and 2.6 min (bands at 17 k-points) on 16 vCPUs.", "r²SCAN+SOC single point with band energies, 2 runs (12 atoms, 54 k-points): 35 s (bands at 132 k-points) and 36 s (bands at 133 k-points) on 16 vCPUs (Intel Xeon).", "BoltzTraP2, band interpolation and Boltzmann transport, 3 runs (12 atoms, 10 bands): from 22 s to 28 s (both of those: 391 irreducible k-points) on 4 vCPUs (AMD EPYC), summing to 72 s.", "BoltzTraP2, band interpolation and search for valleys (12 atoms, 10 bands, 132 irreducible k-points): 4 s on 4 vCPUs (AMD EPYC).", "Together these used 1.7 vCPU-hours."]}}